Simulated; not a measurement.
{"formula": "Sc4Cr2Ga3C3", "space_group": "C2/c", "property": "altermagnetism and spin splitting", "method": {"name": "r²SCAN", "program": "dft", "known_error": "Its classing of a given order agreed with a second analysis for all 137 antiferromagnets in our tests, so it is as sure as the calculated order and structure."}, "notes": ["The remaining notes are on the crystal's structure and ground state.", "r²SCAN puts the magnetic metals Cr, Fe and Co too low in energy beside many of their compounds, so one that has been made can seem unstable, most of all where that element is among its competing phases.", "r²SCAN can give a metal moments that are too large, or that the real one lacks, and can choose the wrong order."], "caution": "Some of these results are doubtful; see the notes after them.", "values": {"is_altermagnet": false, "largest_spin_moment_within_a_sphere_μB": 1.25, "best_other_order_less_best_altermagnet_meV_per_magnetic_atom": -3.4}, "structure": {"cell": {"a": 9.511, "b": 5.542, "c": 13.548, "beta": 104.1}, "sites": [["Sc", "8f", 0.1158, 0.0728, 0.0973], ["Sc", "8f", 0.2116, 0.0906, 0.403], ["Cr", "8f", 0.064, 0.4111, 0.9289], ["Ga", "4e", 0, 0.848, 0.25], ["Ga", "8f", 0.1337, 0.4495, 0.2475], ["C", "4c", 0.25, 0.25, 0], ["C", "8f", 0.0768, 0.2688, 0.5]], "relaxed_in": "r²SCAN", "starting_structure": "a calculated one from the Open Quantum Materials Database"}, "ground_state": {"method": "r²SCAN", "program": "dft", "energy_above_hull_meV_per_atom": 44, "magnetic_order": "antiferromagnetic"}, "notes_on_the_results": {"notes": ["In the calculated order, spins are opposed in all of the Cr–Cr pairs at 2.70 Å. The real crystal's pattern can be another.", "It isn't an altermagnet, since a translation takes one spin's atoms to the other's, which makes the two spins' bands the same at every k-point. Of the orders that were searched, the best altermagnet lies within 4 meV per Cr of it, which is too close to rank."]}}